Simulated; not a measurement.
{"formula": "Eu3(BO3)2", "space_group": "C2/c", "property": "magnetic ordering temperature, exchange couplings and magnons", "method": {"name": "r²SCAN+U (U = 5.4 eV on Eu) linear response, with a classical Monte Carlo", "program": "The DFT code and UppASD 6.0.2", "known_error": "It gave 0.5 to 2.9 times the measured one, and came within a quarter for none."}, "notes": ["The spins are turned slightly, with all the electrons free to relax, and the energy is mapped on E = −Σ J e·e over pairs of unit vectors, so a positive J favours parallel spins.", "The Curie–Weiss temperature is much rougher than an ordering temperature, and can have the wrong sign where couplings compete.", "A coupling's neighbours are the number of such pairs that an atom of its first site has, on average.", "With the same couplings, quantum spins S would have mean-field and Curie–Weiss temperatures (S + 1)/S times as large as these classical ones.", "The model leaves out the spins' dipolar energy, which matters where they order at a few kelvin.", "With a U the couplings and magnons may still be too strong. Classical spins order too low, which can hide that in the temperature.", "An element's sites are numbered as they come in the structure.", "The remaining notes are on the crystal's structure and ground state.", "r²SCAN can make the volume of a compound of divalent Eu 5% too small.", "r²SCAN puts europium's filled 4f states too high, so the real gap may be much wider than r²SCAN's.", "r²SCAN can choose the wrong magnetic order, or give one to a crystal that really has none."], "caution": "The crystal's structure or ground state is in some doubt; see the notes after the results.", "values": {"curie_temperature_K": 24, "mean_field_temperature_K": 35, "curie_weiss_temperature_K": 34, "model_keeps_the_order": true, "magnon_bandwidth_meV": 4.7, "spin_wave_stiffness_meV_Å2": 5.4, "exchange_stiffness_pJ_per_m": 0.31, "mean_spins_with_what_they_induce_μB": {"Eu2": 7.0, "Eu1": 7.0}, "chief_couplings": [{"pair": "Eu2–Eu1", "distance_Å": 3.48, "neighbours": 1, "J_meV": 2.25}, {"pair": "Eu2–Eu1", "distance_Å": 3.75, "neighbours": 1, "J_meV": 0.69}, {"pair": "Eu2–Eu1", "distance_Å": 4.02, "neighbours": 1, "J_meV": 0.47}, {"pair": "Eu2–Eu2", "distance_Å": 3.6, "neighbours": 2, "J_meV": 2.14}, {"pair": "Eu2–Eu2", "distance_Å": 3.76, "neighbours": 1, "J_meV": 0.69}, {"pair": "Eu2–Eu2", "distance_Å": 3.78, "neighbours": 1, "J_meV": 0.71}, {"pair": "Eu2–Eu2", "distance_Å": 5.23, "neighbours": 2, "J_meV": 0.14}, {"pair": "Eu1–Eu1", "distance_Å": 4.01, "neighbours": 2, "J_meV": 0.1}]}, "structure": {"cell": {"a": 9.663, "b": 9.057, "c": 6.851, "beta": 99.03}, "sites": [["Eu", "4e", 0, 0.1155, 0.25], ["Eu", "8f", 0.187, 0.4381, 0.0669], ["B", "8f", 0.1375, 0.2432, 0.6261], ["O", "8f", 0.0461, 0.3267, 0.4952], ["O", "8f", 0.1374, 0.0905, 0.6127], ["O", "8f", 0.2353, 0.3124, 0.7663]], "relaxed_in": "r²SCAN", "starting_structure": "a measured one from the Crystallography Open Database"}, "ground_state": {"method": "r²SCAN", "program": "dft", "energy_above_hull_meV_per_atom": 2, "magnetic_order": "ferromagnetic"}, "notes_on_the_results": {"notes": ["Europium's couplings are weak, so they can be sensitive to the PAW data, to the U, and to the orbitals on which that acts, which here are orthogonalised pseudo-atomic ones.", "In this calculation it is an insulator.", "All of one atom's couplings add up to: Eu2 +9.66, Eu1 +7.36 meV. The model fades them out between 7 and 14 Å, and each sum is of the faded ones, though the chief couplings are given whole.", "In the model this order is stable against every small turn, so no spiral, canting or other order lies lower.", "The magnons are from linear spin-wave theory without anisotropy. Their stiffness is the geometric mean of three principal values that run from 4.2 to 6.8 meV Å².", "The response is on a k-mesh of 36 points, with a smearing of 0.05 eV.", "The remaining notes are on the crystal's structure and ground state.", "The crystal's relaxation began in space group R-3c with 22 atoms in the primitive cell, and didn't keep that symmetry.", "One compound that might be among its lowest competing phases, Eu₁₂O₃(BO₃)₈ (structure by analogy, space group P-62m, with 47 atoms in its primitive cell), went uncalculated, so the energy above the hull may be too low.", "Going by its formulas, the lowest mixture of competing phases holds more trivalent Eu than the crystal does. r²SCAN binds that ion too weakly, and so puts the crystal too low against that mixture."]}, "run_times": {"this_property": ["r²SCAN+U single point (44 atoms, 36 k-points, spin-polarised, light settings): 17 s on 16 vCPUs (AMD EPYC).", "r²SCAN+U single point with exchange couplings (44 atoms, 36 k-points, spin-polarised): 9.5 min on 16 vCPUs (Intel Xeon).", "UppASD, classical Heisenberg Monte Carlo temperature scan with the model's ground state and spin waves (12 spins and 1,416 couplings per cell, supercells of some thousands of spins): 98 s on 2 vCPUs (AMD EPYC).", "Together these used 2.7 vCPU-hours."]}}